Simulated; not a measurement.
{"formula": "NaLiGe2Cl6", "space_group": "R3", "property": "electric field gradients and quadrupole couplings", "method": {"name": "r²SCAN+rVV10", "program": "dft", "known_error": "In our tests on 74 crystals, 83 quadrupole couplings of various elements lay typically 10% from the measured ones, and within 25% four times in five, though small ones can be far off."}, "notes": ["The gradients are for atoms at rest. Vzz is the tensor's principal value of largest size. A coupling is the size of eQVzz/h, for the isotope's tabulated quadrupole moment Q (Stone, IAEA, INDC(NDS)-0833, 2021). A site's number counts its element's sites in the structure's order.", "The remaining notes are on the crystal's structure and ground state.", "The gap of a halide in r²SCAN+rVV10 is typically 25 to 35% too narrow, by our tests."], "structure": {"cell": {"a": 6.87, "c": 19.2}, "sites": [["Na", "3a", 0, 0, 0], ["Li", "3a", 0, 0, 0.4973], ["Ge", "3a", 0, 0, 0.1739], ["Ge", "3a", 0, 0, 0.668], ["Cl", "9b", 0.02, 0.4127, 0.7695], ["Cl", "9b", 0.0335, 0.6209, 0.262]], "relaxed_in": "r²SCAN+rVV10", "starting_structure": "a calculated one from the Alexandria database"}, "values": {"sites": {"Na": {"Vzz_1e21_V_per_m2": 0.073, "asymmetry": 0.0, "isotope": "23Na", "quadrupole_coupling_size_MHz": 0.184, "highest_NQR_line_MHz": 0.092}, "Li": {"Vzz_1e21_V_per_m2": 0.043, "asymmetry": 0.0, "isotope": "7Li", "quadrupole_coupling_size_MHz": 0.041, "highest_NQR_line_MHz": 0.021}, "Ge1": {"Vzz_1e21_V_per_m2": -7.6, "asymmetry": 0.0, "isotope": "73Ge", "quadrupole_coupling_size_MHz": 36.0, "highest_NQR_line_MHz": 6.0}, "Ge2": {"Vzz_1e21_V_per_m2": -9.1, "asymmetry": 0.0, "isotope": "73Ge", "quadrupole_coupling_size_MHz": 43.1, "highest_NQR_line_MHz": 7.18}, "Cl1": {"Vzz_1e21_V_per_m2": 12.3, "asymmetry": 0.35, "Vzz_axis": "towards a neighbouring Ge", "isotope": "35Cl", "quadrupole_coupling_size_MHz": 24.2, "highest_NQR_line_MHz": 12.3}, "Cl2": {"Vzz_1e21_V_per_m2": 12.7, "asymmetry": 0.26, "Vzz_axis": "towards a neighbouring Ge", "isotope": "35Cl", "quadrupole_coupling_size_MHz": 25.0, "highest_NQR_line_MHz": 12.7}}}, "ground_state": {"method": "r²SCAN+rVV10", "program": "dft", "energy_above_hull_meV_per_atom": 30, "magnetic_order": "none"}, "notes_on_the_results": {"notes": ["By Löwdin's projections, Cl1's p orbital along the axis of Vzz holds 1.65 electrons, and the two across it 1.92 each on average; Cl2's p orbital along the axis of Vzz holds 1.64 electrons, and the two across it 1.92 each on average. These counts move charge from anions to cations, so they compare only between sites with like neighbours, and to about 0.03 electron. In our tests such counts followed large changes of a gradient, but not always those of about 10%."]}, "run_times": {"this_property": ["r²SCAN+rVV10 single point with electric field gradients (10 atoms, 196 k-points): 24 s on 4 vCPUs (AMD EPYC).", "r²SCAN+rVV10 single point (10 atoms, 196 k-points): 25 s on 4 vCPUs (AMD EPYC).", "Together these used 3.3 vCPU-minutes."]}}